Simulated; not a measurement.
{"formula": "RaYbF5", "space_group": "C2/c", "property": "effective masses", "method": {"name": "r²SCAN without spin–orbit coupling or phonons, as the bare bands' conductivity masses, averaged over each edge's carriers at 300 K", "program": "The DFT code and BoltzTraP2 26.3.1"}, "notes": ["A carrier's mass is the harmonic mean over directions.", "The distance to the next band is the least at one k-point, among the states within 0.1 eV of the edge.", "A density-of-states mass is that of one band with both spins which would hold as many carriers.", "Spin–orbit coupling on its heavy atoms can change the masses markedly.", "The moments are held in their order, which a real crystal may have lost at 300 K. Another order, even of nearly the same energy, can halve or double a heavy mass.", "Values are capped at 50 mₑ. A heavier mass is only rough, and the interpolation's noise can make it far too light.", "Coordinates of k are in the reciprocal axes of the conventional cell.", "The remaining notes are on the crystal's structure and ground state.", "Nearly all the compounds of Ra from which the hull is built are copies of like elements' compounds, so a missing competing phase is likelier than usual.", "r²SCAN binds trivalent Yb too weakly, by about 0.6 eV for each Yb atom beyond its usual error, and divalent YbCl₂ by 0.4, in our tests against measurement. It also puts Yb's filled 4f levels too high, which narrows the gap of a compound of divalent Yb or closes it.", "Beside the open 4f shell of trivalent Ce, Eu or Yb, the gap in r²SCAN usually opens at the 4f levels, and was 4 to 8 times too narrow in our tests on five oxides.", "With spin–orbit coupling a gap in r²SCAN is usually too narrow, so it needn't be nearer the real one than the gap without.", "r²SCAN can choose the wrong magnetic order, or give one to a crystal that really has none."], "caution": "Some of these results are doubtful; see the notes after them.", "structure": {"cell": {"a": 4.476, "b": 16.304, "c": 5.915, "beta": 92.33}, "sites": [["Ra", "4e", 0, 0.1701, 0.25], ["Yb", "4e", 0, 0.4284, 0.25], ["F", "4e", 0, 0.8876, 0.25], ["F", "8f", 0.0141, 0.3205, 0.0196], ["F", "8f", 0.2206, 0.4677, 0.5883]], "relaxed_in": "r²SCAN", "starting_structure": "a guess, made by putting other elements into another crystal's structure, with its cell estimated from like compounds, by learned potentials and a fit to DFT's volumes"}, "values": {"electron_mass_mₑ": "over 50", "electron_masses_by_direction_mₑ": {"normal to the ab plane": "over 50", "along a": "over 50", "along b": "over 50"}, "electron_density_of_states_mass_mₑ": 30, "effective_density_of_conduction_states_at_300_K_per_cm3": 4.2e+21, "conduction_bottom_at": "zone-boundary point k = (0.5, 0.5, 0)", "distance_to_the_next_conduction_band_of_its_spin_eV": 0.0, "distance_to_the_conduction_bottom_of_the_other_spin_eV": "over 5", "hole_mass_mₑ": "over 50", "hole_masses_by_direction_mₑ": {"at 3° from [10−1]": "over 50", "at 12° from [101]": "over 50", "along b": "over 50"}, "hole_density_of_states_mass_mₑ": 38, "effective_density_of_valence_states_at_300_K_per_cm3": 5.9e+21, "valence_top_at": "Γ", "distance_to_the_next_valence_band_of_its_spin_eV": 0.0, "distance_to_the_valence_top_of_the_other_spin_eV": 0.99}, "ground_state": {"method": "r²SCAN", "program": "dft", "energy_above_hull_meV_per_atom": 10, "magnetic_order": "ferromagnetic", "kind_of_order_is_decided_in_this_method": false}, "notes_on_the_results": {"notes": ["Electrons, whose edge lies at the zone-boundary point k = (0.5, 0.5, 0): 150 mₑ normal to the ab plane, 680 along a and 1900 along b, with a harmonic mean of 340. Their density-of-states mass, that of one band with both spins which would hold as many carriers as all their valleys do, is 30.2 mₑ. At the edge's own wavevector, the next band of its spin lies 0.05 eV higher. Among the states within 0.1 eV of the edge, that vertical distance falls to zero. The other spin's edge lies about 5.14 eV higher.", "The valence band comes within 0.02 eV of its top at the zone-boundary point k = (0.5, 0.5, 0) too.", "Holes, whose edge lies at Γ: 77 mₑ at 3° from [10−1], 200 at 12° from [101] and 880 along b, with a harmonic mean of 160. Their band comes within 0.02 eV of that edge at the zone-boundary point k = (0.5, 0.5, 0), where the gap counts as direct. Their density-of-states mass, that of one band with both spins which would hold as many carriers as all their valleys do, is 38.0 mₑ. At the edge's own wavevector, the next band of its spin lies 0.02 eV lower. Among the states within 0.1 eV of the edge, that vertical distance falls to zero. The other spin's edge lies about 0.99 eV lower.", "HSE06 puts the conduction bottom at Γ, so the electrons' masses may differ from these.", "The gap of these bands, 1.21 eV, is well under HSE06's, 6.46, so their edges may be other states than the real ones, or have other shapes.", "The remaining notes are on the crystal's structure and ground state.", "The magnetic order is undecided, since the lowest states are too close to rank with confidence.", "The magnetic order is in doubt, since the runs that ranked the orders may have filled the orbitals differently."], "on_the_method": {"known_error": "We have no test on magnets or on bands as narrow as its electrons' and holes', whose masses depend strongly on the functional, and whose real carriers often hop as small polarons."}}, "run_times": {"this_property": ["r²SCAN single point with band energies, 5 runs (14 atoms, 200 k-points, spin-polarised): from 60 s (bands at 92 k-points) to 2.0 min (bands at 320 k-points) on 16 vCPUs, summing to 7.1 min.", "BoltzTraP2, band interpolation and Boltzmann transport (14 atoms, 8 bands, 92 irreducible k-points): 9 s on 4 vCPUs (Intel Xeon).", "Together these used 1.9 vCPU-hours."]}}